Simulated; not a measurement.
{"formula": "Ca2Pd4GaSi3", "space_group": "P-4m2", "property": "plasma frequency and Fermi velocity", "method": {"name": "r²SCAN", "program": "The DFT code and BoltzTraP2 26.3.1", "known_error": "In our tests on 28 metals, its plasma frequencies missed the measured ones by 13% in the median and were mostly too high, most of all in the magnets Fe and FeSn, at 1.7 and 2.6 times the measured."}, "notes": ["BoltzTraP2 interpolated the bands from 288 irreducible k-points. The sums over the Fermi surface are at 300 K, without spin–orbit coupling. The plasma frequency is Drude's, unscreened. All electrons are taken to have one mean free path λ, which isn't calculated. Correlations that make electrons heavier are left out."], "structure": {"cell": {"a": 4.198, "c": 10.068}, "sites": [["Ca", "2g", 0, 0.5, 0.2508], ["Pd", "1a", 0, 0, 0], ["Pd", "1b", 0.5, 0.5, 0], ["Pd", "2g", 0, 0.5, 0.6362], ["Ga", "1c", 0.5, 0.5, 0.5], ["Si", "1d", 0, 0, 0.5], ["Si", "2g", 0, 0.5, 0.8743]], "relaxed_in": "r²SCAN", "starting_structure": "a calculated one from the Alexandria database"}, "values": {"plasma_frequency_eV": 5.15, "rms_fermi_velocity_1e5_m_per_s": 6.16, "resistivity_times_mean_free_path_1e-16_ohm_m2": 11.9, "lowest_plasma_frequency_eV": 4.26, "highest_plasma_frequency_eV": 5.54, "resistivity_times_mean_free_path_along_best_axis_1e-16_ohm_m2": 9.88, "resistivity_times_mean_free_path_along_worst_axis_1e-16_ohm_m2": 19.9}, "ground_state": {"method": "r²SCAN", "program": "dft", "energy_above_hull_meV_per_atom": 30, "magnetic_order": "none"}, "notes_on_the_results": {"notes": ["The plasma frequency is 5.54 eV in the ab plane and 4.26 along c, with a root mean square of 5.15. On their own k-mesh, these sums have 0.47 states per eV and atom at the Fermi level.", "The resistivity times λ is 9.88 × 10⁻¹⁶ Ω m² in the ab plane and 19.9 along c, with a harmonic mean of 11.9."]}, "run_times": {"this_property": ["r²SCAN single point with band energies (10 atoms, 256 k-points, bands at 50 k-points): 25 s on 4 vCPUs (AMD EPYC).", "r²SCAN single point with band energies, 4 runs (10 atoms, 256 k-points): from 14 s (bands at 126 k-points) to 29 s (bands at 320 k-points) on 16 vCPUs (AMD EPYC), summing to 85 s.", "BoltzTraP2, band interpolation and Boltzmann transport, 3 runs (10 atoms, 8 bands): from 8 s (50 irreducible k-points) to 12 s (288 irreducible k-points) on 4 vCPUs (AMD EPYC), summing to 29 s.", "Together these used 26 vCPU-minutes."]}}